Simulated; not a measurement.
{"formula": "MgS", "space_group": "R3m", "property": "orbital make-up of the electronic states", "method": {"name": "r²SCAN, with Löwdin's projections of the states", "program": "our DFT code", "known_error": "In our tests on 61 crystals, our DFT code and VASP agreed within 0.05 eV on a centre and 1 point on a share nine times in ten, but another choice of orbitals often changes a share by 10 to 60% of itself, and typically moves a centre by 0.1 eV, or by 0.3 for an early metal's d and 0.7 for a metal's p."}, "notes": ["Our DFT code projects the states on free atoms' orbitals, made orthogonal by Löwdin's method, and our own script averages over energy, so counts and shares are approximate.", "A shell's centre is the mean energy of the middle 80% of its filled states, over all its element's atoms, and its marks are the means around their 10% and 90% points. Its count includes its share of the bonds, so a formally empty shell has one too.", "Energies are from the valence-band top, and states are counted down to −17 eV. A shell may have gaps between its marks, so its centre is a mean and needn't be a level. Weight in a distant band can pull a mark far out, and the centre too.", "The shares of the highest filled and the lowest empty state are means over any states that are degenerate with them. Those within 0.3 eV can differ, since a flatter band nearby can outweigh that state.", "The remaining notes are on the crystal's structure and ground state.", "The gap in r²SCAN is typically 20 to 30% too narrow, by our tests."], "caution": "Some of these results are doubtful; see the notes after them.", "values": {"filled_shells": {"S 3p": {"electrons_per_atom": 5.5, "centre_eV": -1.27, "lower_mark_eV": -2.6, "upper_mark_eV": -0.4}}, "shares_within_0.3_eV_of_the_valence_band_top_percent": {"S 3p": 98, "the rest": 2}, "shares_within_0.3_eV_of_the_conduction_band_bottom_percent": {"S 3p": 3, "the rest": 97}, "shares_of_the_highest_filled_state_percent": {"S 3p": 98, "the rest": 2}, "shares_of_the_lowest_empty_state_percent": {"the rest": 100}}, "structure": {"cell": {"a": 4.011, "c": 58.633}, "sites": [["Mg", "3a", 0, 0, 0], ["Mg", "3a", 0, 0, 0.111], ["Mg", "3a", 0, 0, 0.222], ["Mg", "3a", 0, 0, 0.389], ["Mg", "3a", 0, 0, 0.611], ["Mg", "3a", 0, 0, 0.8334], ["S", "3a", 0, 0, 0.0419], ["S", "3a", 0, 0, 0.1529], ["S", "3a", 0, 0, 0.2639], ["S", "3a", 0, 0, 0.4308], ["S", "3a", 0, 0, 0.6529], ["S", "3a", 0, 0, 0.8751]], "relaxed_in": "r²SCAN", "starting_structure": "a calculated one from the Alexandria database"}, "ground_state": {"method": "r²SCAN", "program": "our DFT code", "energy_above_hull_meV_per_atom": 29, "magnetic_order": "none"}, "notes_on_the_results": {"notes": ["The rest of the states lies in shells that aren't named, such as most elements' outer s, or in no orbital, as between the atoms. At the conduction-band bottom it is so large that the named shells are a poor description. Most metals' empty p shells aren't projected on, so their neighbours' counts and shares take in part of that weight.", "The remaining notes are on the crystal's structure and ground state.", "The crystal lies 29 meV per atom above another structure of this formula, a measured one (COD 9008672) in space group Fm-3m."]}, "run_times": {"this_property": ["Our DFT code, r²SCAN single point with density of states (12 atoms, 7×7×7 k-mesh, 16×16×16 k-mesh for the density of states): 62 s on 16 vCPUs (AMD EPYC)."]}}